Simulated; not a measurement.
{"formula": "LiBe2AlSe4", "space_group": "I-42m", "property": "spin–orbit splittings at the band edges", "method": {"name": "r²SCAN with spin–orbit coupling", "program": "dft", "known_error": "In our tests on 11 semiconductors with no atom heavier than tellurium, r²SCAN's split-off energies were typically 5% under the measured ones (in Carrier and Wei, arXiv:cond-mat/0403409), while its gaps are usually too narrow, and its spin splittings have had only one test against measurement (Sakano et al., arXiv:1205.3005)."}, "notes": ["The bands, and so the gap, were made self-consistent with spin–orbit coupling, with no atom moved.", "The remaining notes are on the crystal's structure and ground state.", "The gap in r²SCAN is typically 20 to 30% too narrow, by our tests."], "structure": {"cell": {"a": 5.398, "c": 10.862}, "sites": [["Li", "2a", 0, 0, 0], ["Be", "4d", 0, 0.5, 0.25], ["Al", "2b", 0, 0, 0.5], ["Se", "8i", 0.246, 0.246, 0.3638]], "relaxed_in": "r²SCAN", "starting_structure": "a calculated one from the Alexandria database"}, "values": {"r²SCAN_gap_without_the_coupling_eV": 3.26, "r²SCAN_gap_with_the_coupling_eV": 3.13, "valence_top_at": "Γ", "conduction_bottom_at": "Γ", "valence_split_off_energy_eV": 0.4, "valence_spin_splitting_meV": 0, "valence_spin_splitting_coefficient_α_eV_Å": "under 0.05", "conduction_spin_splitting_meV": 0, "conduction_spin_splitting_coefficient_α_eV_Å": "under 0.05"}, "ground_state": {"method": "r²SCAN", "program": "dft", "energy_above_hull_meV_per_atom": 48, "magnetic_order": "none"}, "notes_on_the_results": {"notes": ["Without the coupling, the valence edge at Γ has three levels within 106 meV. With it, the second pair of levels there lies 62 meV lower than the first, and the third 440 meV lower. That fits one threefold level which the crystal field has split, with a split-off energy of 399 meV, though the levels' orbitals weren't examined.", "Without the coupling, the conduction edge isn't a threefold level that lies clear of the other bands, so it gets no split-off energy.", "Spins at the valence edge: the band's two branches lie within 1 meV of each other. Near Γ they have no splitting that is linear in k, or one with a coefficient under 0.05 eV Å. The fit gives about 0.006, which is too small to be resolved here.", "Spins at the conduction edge: the band's two branches lie within 1 meV of each other. Near Γ they have no splitting that is linear in k, or one with a coefficient under 0.05 eV Å."]}, "run_times": {"this_property": ["r²SCAN+SOC single point with band energies (8 atoms, 75 k-points, with a search for the band edges over many further k-points): 15 s on 16 vCPUs (Intel Xeon)."]}}